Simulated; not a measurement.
{"formula": "NaInO2", "space_group": "R-3m", "property": "an insulator's quasiparticle gap, as photoemission measures it", "method": {"name": "G₀W₀, starting from the crystal as relaxed in r²SCAN", "program": "dft", "settings": {"start": "PBE"}, "as_run": ["G₀W₀ from PBE, by the DFT code, on the structure that r²SCAN relaxed in the DFT code, with the screening's full dependence on frequency and without spin–orbit coupling or phonons."], "by_quantity": ["band gap, least direct gap: G₀W₀ from PBE"], "in_general": "One step of many-body perturbation theory corrects a starting functional's band edges for screened exchange and correlation. Excitons, phonons and spin–orbit coupling, which usually lower absorption edges, are left out. Started from r²SCAN it averaged 0.1 eV above 24 simple solids' measured gaps, and started from HSE06 0.3, scattering by 0.2. From r²SCAN, shallow filled d levels left gaps too narrow, by 1.4 eV in CuCl and 0.5 in ZnO, probably partly because our basis is incomplete. The DFT code calculates the quasiparticle levels. Our own scripts extrapolate them in plane waves and k-points, interpolate the corrections onto the crystal's denser bands, and for heavy atoms may estimate spin–orbit coupling from its effect in r²SCAN.", "caveats": ["One step of GW depends on its start. From PBE it usually leaves gaps too narrow, most with shallow filled d levels, or where it more than doubles PBE's gap."]}, "notes": ["G₀W₀ from PBE, by the DFT code, on the structure that r²SCAN relaxed in the DFT code, with the screening's full dependence on frequency and without spin–orbit coupling or phonons."], "structure": {"cell": {"a": 3.241, "c": 16.317}, "sites": [["Na", "3a", 0, 0, 0], ["In", "3b", 0, 0, 0.5], ["O", "6c", 0, 0, 0.2381]], "relaxed_in": "r²SCAN", "starting_structure": "a calculated one from the Materials Project"}, "values": {"band_gap_by_G₀W₀_from_PBE_in_eV": 3.86, "least_direct_gap_by_G₀W₀_from_PBE_in_eV": 3.94, "excess_of_the_least_direct_gap_over_the_band_gap_by_G₀W₀_from_PBE_in_eV": 0.08}, "notes_on_the_results": {"notes": ["Band gap by G₀W₀: 3.86 eV, indirect, from the zone-boundary point k = (0, 0, 1.5) to Γ. The least direct gap is 3.94 eV, at Γ. Here k is in the reciprocal axes of the conventional cell.", "In PBE, G₀W₀'s two edge states lie 2.13 eV apart. With bare exact exchange in place of PBE's exchange and correlation they would lie 10.8 eV apart, so screening takes back 7.0 eV. The quasiparticles' weights Z are 0.75 at the top and 0.82 at the bottom.", "Convergence: 108 k-points, with the screening and the empty bands cut off at 100 eV, give an unconverged 3.41 eV. Extrapolating the mesh, from 50 and 108 points, changes that by +0.02 eV. Extrapolating the basis, by runs with harder PAW files and cutoffs of up to 400 eV on a coarser mesh, and by a remainder that is fitted to higher cutoffs in small cells, changes it by +0.43 eV. The numerical error is about ±0.07 eV, mostly from the basis.", "Spin–orbit coupling changes r²SCAN's gap by under 0.02 eV."], "on_the_method": {"caveats": ["The numerical error is about ±0.07 eV, mostly from the basis."], "uncertainty_of_the_calculation": {"band gap": "0.07 eV"}}}, "run_times": {"this_calculation": ["G₀W₀@PBE quasiparticle energies with their ground state, 6 runs (4 atoms): from 3 s (16 k-points, 129 bands, 100 eV screening cutoff) to 1.7 min (16 k-points, 920 bands, 400 eV screening cutoff) on 4 vCPUs (AMD EPYC), summing to 3.5 min.", "r²SCAN single point with band energies (4 atoms, 196 k-points, bands at 24 k-points): 3 s on 4 vCPUs (AMD EPYC).", "r²SCAN+SOC single point with band energies (4 atoms, 196 k-points, with a search for the band edges over many further k-points): 7 s on 4 vCPUs (AMD EPYC).", "Together these used 15 vCPU-minutes."]}}